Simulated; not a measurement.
{"formula": "SrCo2Ga2", "space_group": "I4/mmm", "property": "electric field gradients and quadrupole couplings", "method": {"name": "r²SCAN", "program": "dft", "known_error": "In our tests on 74 crystals, none a known magnet or with a U, 83 quadrupole couplings lay typically 10% from the measured ones, but small ones can be far off, and in four salts with nearly degenerate d orbitals Fe's Mössbauer splittings were mostly 1.6 to 3 times too large."}, "notes": ["The gradients are for atoms at rest. Vzz is the tensor's principal value of largest size. A coupling is the size of eQVzz/h, for the isotope's tabulated quadrupole moment Q (Stone, IAEA, INDC(NDS)-0833, 2021).", "The gradients are those of the magnetic state, whose order, uneven filling of the orbitals or slight distortion can give a site a gradient or an asymmetry that the structure's symmetry forbids. Where it makes a site's atoms differ, the largest is given. An NQR line leaves out the hyperfine field of that order, which would split it.", "The remaining notes are on the crystal's structure and ground state.", "r²SCAN puts the magnetic metals Cr, Fe and Co too low in energy beside many of their compounds, so one that has been made can seem unstable, most of all where that element is among its competing phases.", "r²SCAN can give a metal moments that are too large, or that the real one lacks, and can choose the wrong order."], "caution": "Some of these results are doubtful; see the notes after them.", "structure": {"cell": {"a": 4.238, "c": 10.228}, "sites": [["Sr", "2a", 0, 0, 0], ["Co", "4d", 0, 0.5, 0.25], ["Ga", "4e", 0, 0, 0.3513]], "relaxed_in": "r²SCAN", "starting_structure": "a calculated one from the Alexandria database"}, "values": {"sites": {"Sr": {"Vzz_1e21_V_per_m2": -6.37, "asymmetry": 0.0, "isotope": "87Sr", "quadrupole_coupling_size_MHz": 47.0, "highest_NQR_line_MHz": 7.83}, "Co": {"Vzz_1e21_V_per_m2": 1.66, "asymmetry": 0.0, "isotope": "59Co", "quadrupole_coupling_size_MHz": 16.9, "highest_NQR_line_MHz": 3.61}, "Ga": {"Vzz_1e21_V_per_m2": 7.58, "asymmetry": 0.0, "Vzz_axis": "along c", "isotope": "69Ga", "quadrupole_coupling_size_MHz": 31.3, "highest_NQR_line_MHz": 15.7}}}, "ground_state": {"method": "r²SCAN", "program": "dft", "energy_above_hull_meV_per_atom": 204, "magnetic_order": "antiferromagnetic"}, "notes_on_the_results": {"notes": ["By Löwdin's projections, Ga's p orbital along the axis of Vzz holds 0.77 electrons, and the two across it 0.85 each on average. These counts move charge from anions to cations, so they compare only between sites with like neighbours, and to about 0.03 electron. In our tests an imbalance of under 0.2 electron followed the gradient poorly.", "At Sr and Co, a coarser mesh of k-points may change the gradient by up to a quarter, or by 0.04 × 10²¹ V/m² where it is small."]}, "run_times": {"this_property": ["r²SCAN single point with electric field gradients (5 atoms, 4,608 k-points, spin-polarised): 77 s on 16 vCPUs (Intel Xeon).", "r²SCAN single point with electric field gradients (5 atoms, 2,025 k-points, spin-polarised): 1.7 min on 4 vCPUs (AMD EPYC).", "r²SCAN single point (5 atoms, 972 k-points, spin-polarised): 65 s on 4 vCPUs (AMD EPYC).", "Together these used 32 vCPU-minutes."]}}